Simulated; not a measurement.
{"step": "CH3CH(CH3)CH2C(CH3)CH3* → CH3CH(CH3)CHC(CH3)CH3* + H*", "face": "Ru(10-11)", "about": "Part of a network of reactions for the thermal atomic layer deposition of Ru on itself. The slab was cut from the crystal at rev-vdW-DF2's lattice (a = 2.711, c = 4.276 Å), and is 6.5 Å thick, with its lowest 50% of atoms held. In rev-vdW-DF2 its surface energy is 10% above that of the lowest face that was tried, (0001). In rev-vdW-DF2's tests of this slab with Cl, CO and an adatom, a finer k-mesh than the energies' moved an energy of adsorption by up to 0.02 eV (1.0%), a wider cell (where the site was the same) by 0.008 eV (0.4%), and more held layers by 0.09 eV (4.8%), where the percentages are of those energies' mean size.", "method": "Plane-wave PAW DFT in our DFT code. rev-vdW-DF2 made the structures and vibrations, from starts that learned potentials proposed, and r²SCAN+rVV10, optB88-vdW and RPBE are single points on those structures. optB88-vdW is close kin to rev-vdW-DF2, so their agreement shows little, and RPBE has no dispersion, so it binds large fragments too weakly. A star marks what is adsorbed. Each fragment is alone in its cell on a clean face, where a film that grows is crowded and rough. Energies are electronic, with no zero-point energy unless they say so. The slab is Ru56, with its lowest 28 atoms held, in a cell of 0.93 nm² by 25 Å, with a dipole correction. Its k-mesh is 2×2 shifted for structures and 3×3 for energies, which are extrapolated from a Gaussian smearing of 0.2 eV. Each energy had a search for lower electronic states. rev-vdW-DF2's also tested for a magnet, and the other methods have spin only where it found one. Wavenumbers are with the slab held still, so by the reduced mass the stretch of a bond to one of its atoms is too low, by up to about half where that atom is much the lighter. Reactants and products are each at their lowest found, and apart, from runs that aren't among those timed here. Atoms count as bonded within 1.22 times the sum of their covalent radii plus 0.1 Å, and hollows of different stacking aren't told apart.", "search": "The learned potential PET-MAD began 18 scans and 40 guesses with the bonds half made, and refined the lowest, which it also tried at 24 other places. Another learned potential climbed from 32 copies of the lowest tops. DFT tried 4 of the lowest paths, and a lower one may exist. Moves between sites and conformers are taken to be faster than the step. One calculator jumped between all these structures, which is the likely cause of any warning on its trajectory's energy.", "known_errors": ["Against 15 barriers of small molecules on Ru, Rh, Ir and NiAl, derived from measurements (three are those of functionals that match molecular beams, one of them RPBE), the mean absolute error was 0.41 eV (46% of the mean size) in rev-vdW-DF2, 0.50 (55%) in r²SCAN+rVV10, 0.35 (39%) in optB88-vdW and 0.16 (18%) in RPBE. On average rev-vdW-DF2 put the 7 from the gas 0.56 eV (77%) too low, the 5 splittings on the surface 0.29 eV (31%) too low and the 3 recombinations 0.28 eV (22%) too high. In rev-vdW-DF2, 29 differences between them of over 0.2 eV (0.87 on average) were 58% off, and 86% had the right sign. So rev-vdW-DF2 missed our pass mark (0.2 eV and 25%, with differences under 50% off and 85% right in sign). RPBE met it. Trends between faces are barely tested. No measured case had a halogen, a precursor or a large ligand, or was on Mo or a silicide.", "A random 162 steps were searched again on PET-MAD alone, about three times as hard and from another seed. In rev-vdW-DF2 its top was over 0.1 eV lower (about 14% of a typical barrier) in 24, and that much higher in 11. Only 10 of the lower ones were converged saddles that lead to the products, and those were at most 0.5 eV lower.", "As a test of the program alone, VASP made r²SCAN+rVV10 single points on the same structures for 1099 steps of smaller fragments without spin. Its barriers differed from our DFT code's by a mean 0.004 eV (0.6% of their mean size), and by at most 0.03."], "outcome": "The top is a saddle that was converged on DFT's forces, with a negative curvature along its mode. DFT relaxations from its two sides gave the structures before and after it. Those could stop at 0.05 eV/Å, so either may be a shelf and no true minimum.", "top_above_the_reactants_eV": {"rev-vdW-DF2": 0.04, "r²SCAN+rVV10": 0.01, "optB88-vdW": 0.14, "RPBE": 0.08, "range": "0.13 eV, of values near zero (0.13 eV without RPBE)"}, "reaction_energy_eV": {"rev-vdW-DF2": -0.65, "r²SCAN+rVV10": -0.79, "optB88-vdW": -0.51, "RPBE": -0.41, "range": "0.38 eV, 64% of their mean size (0.28 eV without RPBE)", "signs": "agree"}, "rates": {"about": "By transition-state theory, at kT/h over the highest in free energy of the top and the two sides, with no tunnelling, diffusion or count of equivalent paths. Where two fragments meet, a constant is per site, and is to be multiplied by both coverages. The adsorbate's atoms vibrate harmonically on a rigid slab, with imaginary modes and those under 50 cm⁻¹ raised to that, which understates the entropy of what is loosely bound.", "°C": [200, 300, 400], "forward": {"rev-vdW-DF2_zero_point_change_to_the_top_eV": -0.11, "rev-vdW-DF2_prefactor_over_the_top_at_300_°C_per_s": "7.9e+12", "log10_rate_constant_per_s": {"rev-vdW-DF2": [13.0, 13.1, 13.1], "r²SCAN+rVV10": [13.0, 13.1, 13.1], "optB88-vdW": [12.6, 12.7, 12.8], "RPBE": [13.0, 13.1, 13.1], "range": [0.4, 0.4, 0.3], "range_without_RPBE": [0.4, 0.4, 0.3]}}, "backward": {"rev-vdW-DF2_zero_point_change_to_the_top_eV": 0.03, "rev-vdW-DF2_prefactor_over_the_top_at_300_°C_per_s": "2.0e+13", "log10_rate_constant_per_s": {"rev-vdW-DF2": [5.0, 6.5, 7.6], "r²SCAN+rVV10": [3.6, 5.4, 6.6], "optB88-vdW": [6.1, 7.4, 8.3], "RPBE": [7.5, 8.6, 9.4], "range": [3.9, 3.2, 2.8], "range_without_RPBE": [2.5, 2.0, 1.7]}}}, "in_rev-vdW-DF2": {"apart": {"CH3CH(CH3)CH2C(CH3)CH3*": "C to 1 Ru; H to 1 Ru", "CH3CH(CH3)CHC(CH3)CH3*": "C to 1 Ru; C to 2 Ru", "H*": "H to 3 Ru"}, "along_the_path": {"before": {"eV_against_the_top_on_the_structures_mesh": -0.04, "parting_C10–H11_Å": 1.24, "bonded": "C to 1 Ru (×2); H to 1 Ru (×2)"}, "top": {"eV_against_the_top_on_the_structures_mesh": 0.0, "parting_C10–H11_Å": 1.47, "bonded": "C to 1 Ru (×2); H to 1 Ru (×2)"}, "after": {"eV_against_the_top_on_the_structures_mesh": -0.4, "parting_C10–H11_Å": 2.61, "bonded": "C to 1 Ru (×2); H to 1 Ru; H to 3 Ru"}}, "at_the_top": {"bonds_to_the_slab_Å": {"C5–Ru(s)": [2.2], "H8–Ru(s)": [2.0], "C10–Ru(s)": [2.33], "H11–Ru(s)": [1.74]}, "own_bonds_Å": {"C1–C5": 1.52, "C5–C6": 1.51, "C6–H8": 1.14, "C5–C10": 1.46, "C10–C13": 1.53, "C13–C15": 1.54, "C13–C19": 1.53}, "bader_charge_e": -0.14, "bader_charges_e": {"C1": 0.01, "C5": -0.09, "C6": -0.02, "C10": -0.08, "C13": 0.07, "C15": 0.02, "C19": 0.01}, "work_function_eV": {"clean": 5.2, "with_it": 3.97}, "d_band_centre_of_the_bonded_atoms_when_clean_eV": -1.37, "largest_move_of_a_slab_atom_Å": 0.25, "wavenumbers_cm-1": "626i 44 59 72 91 125 162 196 200 205 242 252 285 315 380 398 412 437 464 518 659 778 842 892 909 917 935 942 1002 1031 1075 1084 1103 1139 1176 1259 1276 1286 1317 1340 1346 1354 1366 1373 1395 1400 1423 1424 1446 1451 1503 1607 2490 2819 2845 2880 2884 2884 2940 2949 2957 2989 2997 3004 3024 3034", "structure_Å": "C1 0.00 0.00 2.71; H2 -0.58 0.79 2.19; H3 -0.50 -0.96 2.51; H4 -0.08 0.22 3.79; C5 1.46 -0.01 2.29; C6 2.14 1.31 2.57; H7 3.22 1.30 2.43; H8 1.67 2.17 2.00; H9 1.92 1.65 3.61; C10 2.18 -1.26 2.49; H11 2.50 -1.97 1.25; H12 1.50 -2.07 2.82; C13 3.54 -1.36 3.18; H14 4.26 -0.71 2.65; C15 3.40 -0.88 4.64; H16 2.65 -1.48 5.17; H17 4.36 -1.00 5.16; H18 3.11 0.18 4.71; C19 4.06 -2.79 3.18; H20 3.37 -3.46 3.72; H21 4.17 -3.19 2.15; H22 5.05 -2.85 3.66; Ru(s) 1.86 -0.71 0.24; Ru(s) 1.86 2.02 0.01"}}, "run_times": ["a search for a fragment's poses with the learned potential PET-MAD (78 atoms): 441 s on 16 vCPUs (AMD EPYC).", "a search for a step's saddles with the learned potential PET-MAD (78 atoms): 1,005 s on 16 vCPUs (AMD EPYC).", "rev-vdW-DF2 search for a saddle and its ends in our DFT code, with the learned potential PET-MAD choosing the steps, 2 runs (78 atoms): 640 to 905 s each on 16 vCPUs (Intel Xeon).", "rev-vdW-DF2 relaxation of a slab in our DFT code (56 atoms): 27 s on 16 vCPUs (AMD EPYC).", "rev-vdW-DF2 single point on a slab in our DFT code, with a search for lower electronic states, 3 runs (56 to 78 atoms): 19 to 441 s each on 16 vCPUs (AMD EPYC, Intel Xeon).", "r²SCAN+rVV10 single point on a slab in our DFT code, with a search for lower electronic states, 2 runs (56 to 78 atoms): 107 to 452 s each on 16 vCPUs (AMD EPYC, Intel Xeon).", "optB88-vdW single point on a slab in our DFT code, with a search for lower electronic states, 2 runs (56 to 78 atoms): 68 to 105 s each on 16 vCPUs (Intel Xeon).", "RPBE single point on a slab in our DFT code, with a search for lower electronic states, 2 runs (56 to 78 atoms): 29 to 42 s each on 16 vCPUs (AMD EPYC).", "searches for saddles and their ends with a learned potential, and not DFT (78 atoms): 30 s on one shared H100.", "rev-vdW-DF2 force constants of an adsorbate by finite differences in our DFT code, 4 runs (78 atoms): 692 to 1,641 s each on 16 vCPUs (Intel Xeon)."]}